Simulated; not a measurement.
{"formula": "Li5PS4F2", "space_group": "Amm2", "property": "spin–orbit splittings at the band edges", "method": {"name": "r²SCAN with spin–orbit coupling", "program": "dft", "known_error": "In our tests on 11 semiconductors with no atom heavier than tellurium, r²SCAN's split-off energies were typically 5% under the measured ones (in Carrier and Wei, arXiv:cond-mat/0403409), while its gaps are usually too narrow, and its spin splittings have had only one test against measurement (Sakano et al., arXiv:1205.3005)."}, "notes": ["The bands, and so the gap, were made self-consistent with spin–orbit coupling, with no atom moved.", "Coordinates of k are in the reciprocal axes of the conventional cell.", "The remaining notes are on the crystal's structure and ground state.", "The gap in r²SCAN is typically 20 to 30% too narrow, by our tests."], "values": {"r²SCAN_gap_without_the_coupling_eV": 2.6, "r²SCAN_gap_with_the_coupling_eV": 2.6, "valence_top_at": "near k = (0.5, 1, 0.22)", "conduction_bottom_at": "zone-boundary point k = (0, 1, 0)", "valence_spin_splitting_meV": 0, "conduction_spin_splitting_meV": 0, "conduction_spin_splitting_coefficient_α_eV_Å": "under 0.05"}, "structure": {"cell": {"a": 6.666, "b": 9.895, "c": 5.429}, "sites": [["Li", "2a", 0, 0, 0], ["Li", "8f", 0.2062, 0.2147, 0.3772], ["P", "2b", 0.5, 0, 0.8488], ["S", "4c", 0.2399, 0, 0.6466], ["S", "4e", 0.5, 0.1651, 0.0728], ["F", "4d", 0, 0.1843, 0.1299]], "relaxed_in": "r²SCAN", "starting_structure": "a calculated one from the Alexandria database"}, "ground_state": {"method": "r²SCAN", "program": "dft", "energy_above_hull_meV_per_atom": 53, "magnetic_order": "none"}, "notes_on_the_results": {"notes": ["Without the coupling, neither edge is a threefold level that lies clear of the other bands, so no split-off energy is given.", "Spins at the valence edge: the band's two branches lie within 1 meV of each other. The edge is a valley away from the k-points at which time reversal makes them meet, so it has no linear coefficient.", "Spins at the conduction edge: the band's two branches lie within 1 meV of each other. Near the zone-boundary point k = (0, 1, 0) they have no splitting that is linear in k, or one with a coefficient under 0.05 eV Å. The fit gives about 0.011, which is too small to be resolved here."]}, "run_times": {"this_property": ["r²SCAN+SOC single point with band energies (12 atoms, 72 k-points, with a search for the band edges over many further k-points): 21 s on 16 vCPUs (Intel Xeon)."]}}